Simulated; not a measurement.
{"series": "Permittivity and gap: rutile TiO₂ with 1 M for Ti in 8 formula units, as a (110) film clamped to the lattice of IrO₂", "what_changes": "M", "about": "These values are gathered from the members' own records, and the series may have further members that aren't given here. A pair of members is compared in the methods that have both. The methods disagree on it if two put it in opposite orders, each by more than any stated margin, and it's otherwise too close to tell if one is within that margin. Signs are counted likewise. A percentage is null where the mean size is within the margin. Agreement between methods doesn't show that they're right.", "quantities": [{"quantity": "1000 over the static permittivity normal to the film", "methods_and_checks": ["DFT in VASP at 0 K, in small ordered cells, from structures that the learned potential PET-MAD proposed. Each functional has its own relaxations. A ferroelectric cell's permittivity is that of one frozen domain. So a dopant or strain that makes it more polar can lower it here, and yet raise it at room temperature, by bringing the Curie point nearer. No such permittivity has a check against measurements. Of the checks against measurements that bear on such cells, r²SCAN+rVV10 passed 1 and missed 4, as the members' records say. It missed the check of changes with doping and alloying. A doped cell is one arrangement in one shape of cell, either of which can decide the sign of a change. Undoped rutile TiO₂ is much too soft here. Its permittivity in r²SCAN+rVV10 is about 270 along a and 440 along c, against a measured 90 and 167 at room temperature, and 115 and 251 at 4 K (Samara and Peercy). So it probably turns polar too readily with strain or dopants. In PBEsol even the stress-free crystal distorts, by its vibration at (½, ½, ¼), which the real one doesn't."], "agreement": {"margin": 0.4, "all methods": {"on_each_pair's_order": {"agree": 8, "disagree": 1, "too_close_to_tell": 1}}}}, {"quantity": "1000 over the mean static permittivity", "methods_and_checks": ["DFT in VASP at 0 K, in small ordered cells, from structures that the learned potential PET-MAD proposed. Each functional has its own relaxations. A ferroelectric cell's permittivity is that of one frozen domain. So a dopant or strain that makes it more polar can lower it here, and yet raise it at room temperature, by bringing the Curie point nearer. No such permittivity has a check against measurements. Of the checks against measurements that bear on such cells, r²SCAN+rVV10 passed 1 and missed 4, as the members' records say. It missed the check of changes with doping and alloying. A doped cell is one arrangement in one shape of cell, either of which can decide the sign of a change. Undoped rutile TiO₂ is much too soft here. Its permittivity in r²SCAN+rVV10 is about 270 along a and 440 along c, against a measured 90 and 167 at room temperature, and 115 and 251 at 4 K (Samara and Peercy). So it probably turns polar too readily with strain or dopants. In PBEsol even the stress-free crystal distorts, by its vibration at (½, ½, ¼), which the real one doesn't."]}, {"quantity": "the permittivity between fields of ±1 MV/cm normal to the film", "methods_and_checks": ["DFT in VASP at 0 K, in small ordered cells, from structures that the learned potential PET-MAD proposed. Each functional has its own relaxations. Of the checks against measurements that bear on such cells, r²SCAN+rVV10 passed none and missed 1, as the members' records say. A doped cell is one arrangement in one shape of cell, either of which can decide the sign of a change."], "agreement": {"margin": 7.2, "all methods": {"on_each_pair's_order": {"agree": 7, "disagree": 1, "too_close_to_tell": 2}}}}, {"quantity": "the gap, in eV", "methods_and_checks": ["DFT in VASP at 0 K, in small ordered cells, from structures that the learned potential PET-MAD proposed. Each functional has its own relaxations, but for the hybrids and any G₀W₀, which are on the r²SCAN+rVV10 structures. Of the checks against measurements that bear on such cells, HSE06 passed 1 and missed none, as the members' records say. A doped cell is one arrangement in one shape of cell, either of which can decide the sign of a change."], "agreement": {"margin": 0.02, "all methods": {"on_each_pair's_order": {"agree": 4, "disagree": 1, "too_close_to_tell": 5}}}}]}